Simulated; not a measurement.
{"reaction": "AlF3(CO) → AlF3 + CO", "what": "Loss of CO from carbonyltrifluoroaluminium as a neutral molecule, in the gas", "ligands": {"CO": "carbonyl"}, "about": "Each species is calculated as one uncharged molecule in vacuum, in its lowest form found, whatever its form in a real solid, liquid or vapour. Molecules are chosen to fill series, and some have never been made.", "series": ["Loss of CO from MF3(CO) as a neutral molecule, in the gas", "Loss of L from AlF3L as a neutral molecule, in the gas", "Loss of CO from Al(CO)Z3 as a neutral molecule, in the gas"], "method": {"program": "The DFT code, in Gaussian basis sets, with all electrons and scalar relativity (X2C).", "structures": "Shapes, conformers and spins were searched with the learned potential OrbMol-v2. The lowest few of each spin were then relaxed in PBE0-D3(BJ), which also gave the harmonic vibrations. That used x2c-TZVPPall on C and H, and the energies' basis on other atoms.", "energies": "Single points on those structures, each with a search for lower electronic states, in x2c-TZVPPall (quadruple zeta from K on) with added diffuse functions, and with no counterpoise correction. Open shells are unrestricted, and so is a singlet where that lowers it. Each species has the spin that is lowest in ωB97M-V, which is the main method. ωB97M(2) is a double hybrid.", "CCSD(T)": "On restricted Hartree–Fock orbitals, in x2c-TZVPPall, plus MP2's change on going to x2c-QZVPPall with added diffuse functions. Hf to Hg instead have cc-pwCVTZ-PP and cc-pwCVQZ-PP, with core potentials. The valence is correlated, with any shells just under it, and the rest is frozen. It isn't extrapolated to a complete basis.", "thermal_terms": "An ideal gas at 1 bar, of rigid rotors with PBE0-D3(BJ)'s unscaled harmonic vibrations. The entropy of modes under about 100 cm⁻¹ is damped by Grimme's formula. Only one conformer counts, so entropies and free energies of floppy molecules are rough. All the methods share these terms, and the spin–orbit shift.", "charges_and_bond_orders": "Intrinsic charges and spin populations come from the DFT code's own form of intrinsic atomic orbitals, and bond orders are Wiberg–Mayer indices in similar orbitals.", "spin_orbit_coupling": "Only degenerate radicals' first-order lowering is counted, from their PBE0 orbitals, or for a free atom from the DFT code's built-in PBE atom."}, "check_against_measurements": "On 25 measured binding enthalpies of neutral ligands (mostly CO on transition metals, and amines and ethers on group 13), ωB97M-V is off by a mean of 13 kJ/mol (12%), and misses the marks that were set beforehand. Its changes between like molecules are 52% off, and 23 of the 27 clear ones have the right sign. The other methods' mean errors are PBE0-D3(BJ) 14% (a miss), r²SCAN-D4 17% (a miss), ωB97M(2) 27% (a miss), CCSD(T) 9.9% on 18. CCSD(T)'s leaves out 2 cases with a free Cu atom or opposed spins, withheld by a rule made after this check showed that such values can be far off.", "check_of_the_search": "Of 139 random reactions that were searched again, with 2.5 times the effort and other random starts, 0 of 263 species and 2 of 32 saddles came out over 4 kJ/mol lower. The largest fall in a barrier was 41 kJ/mol (13%). The reaction enthalpies moved by a mean of 0.1 kJ/mol (0.04%). That leaves out 1 whose repeat hadn't ended.", "products_less_reactants": {"enthalpy_at_298_K_kJ_per_mol": {"ωB97M-V": 56.7, "PBE0-D3(BJ)": 63.3, "r²SCAN-D4": 65.9, "ωB97M(2)": 59.2, "CCSD(T)": 56.2}, "agreement": "The 5 values agree on its sign. They span 10 kJ/mol, or 17% of ωB97M-V's.", "its_parts_kJ_per_mol": {"ωB97M-V electronic energy": 61.8, "spin–orbit shift": 0.0, "PBE0-D3(BJ) zero-point energy": -6.3, "heating to 298 K": 1.1}, "PBE0-D3(BJ)_entropy_at_298_K_J_per_mol_K": 131, "ωB97M-V_Gibbs_energy_at_1_bar_kJ_per_mol": {"298 K": 18, "500 K": -10, "700 K": -37}, "D3(BJ)_dispersion's_part_of_PBE0's_value_kJ_per_mol": 4.0}, "the_broken_bond_in_PBE0-D3(BJ)": {"ligand": "CO", "distances_Å": {"Al–C": 2.19}, "bond_order": 0.43, "relaxed_force_constant_N_per_m": 68, "ligand's_intrinsic_charge_e": 0.25, "ligand's_Bader_charge_e": 0.03, "electronic_energy_to_part_the_unrelaxed_fragments_kJ_per_mol": 80, "their_relaxation_afterwards_kJ_per_mol": {"the rest": -11, "the ligand": -1}}, "ceilings_on_the_rate": {"method": "A rough ceiling, as no path was searched: the equilibrium constant, times the rate at which the two products would rejoin if every collision of hard spheres 5 Å across did so, and at most kT/h. A barrier to rejoining, a change of spin or the need to line up makes the real rate lower, perhaps by powers of ten. It's the forward rate alone, in the high-pressure limit, so a small molecule at a reactor's pressure can be far slower, and a surface far faster. The rates aren't checked against measurements, and an error of 10 kJ/mol changes one 8-fold at 300 °C. The methods share their entropies, whose error can be tenfold too, and isn't in the spread.", "200 °C": {"log10_of_the_rate_per_s": {"ωB97M-V": 10.6, "PBE0-D3(BJ)": 9.9, "r²SCAN-D4": 9.6, "ωB97M(2)": 10.3, "CCSD(T)": 10.6}, "spread_across_methods_in_powers_of_ten": 1.1, "in_ωB97M-V": {"set_by": "the products' parting", "ΔH_kJ_per_mol": 55, "log10_of_the_prefactor_of_exp(−ΔH/RT)_per_s": 16.7}}, "300 °C": {"log10_of_the_rate_per_s": {"ωB97M-V": 11.7, "PBE0-D3(BJ)": 11.1, "r²SCAN-D4": 10.8, "ωB97M(2)": 11.4, "CCSD(T)": 11.7}, "spread_across_methods_in_powers_of_ten": 0.9, "in_ωB97M-V": {"set_by": "the products' parting", "ΔH_kJ_per_mol": 54, "log10_of_the_prefactor_of_exp(−ΔH/RT)_per_s": 16.6}}, "400 °C": {"log10_of_the_rate_per_s": {"ωB97M-V": 12.4, "PBE0-D3(BJ)": 11.9, "r²SCAN-D4": 11.7, "ωB97M(2)": 12.2, "CCSD(T)": 12.4}, "spread_across_methods_in_powers_of_ten": 0.7, "in_ωB97M-V": {"set_by": "the products' parting", "ΔH_kJ_per_mol": 53, "log10_of_the_prefactor_of_exp(−ΔH/RT)_per_s": 16.5}}}, "species": [{"species": "AlF3(CO)", "name": "carbonyltrifluoroaluminium", "formula": "CAlF3O", "spin": "singlet", "starts_relaxed": {"by the learned potential": 32, "by DFT, until clearly higher": 4}, "in_PBE0-D3(BJ)": {"bonds_to_the_centre": [{"ligand": "F", "count": 3, "distances_Å": {"Al–F": 1.643}, "bond_order": 0.61, "relaxed_force_constant_N_per_m": 461, "ligand's_intrinsic_charge_e": -0.62}, {"ligand": "CO", "count": 1, "distances_Å": {"Al–C": 2.19}, "bond_order": 0.43, "relaxed_force_constant_N_per_m": 68, "ligand's_intrinsic_charge_e": 0.25}], "angles_degrees": {"C–Al–F": [97], "F–Al–F": [119]}, "centre's_charge_e": {"intrinsic": 1.61, "Bader": 2.57}, "dipole_moment_D": 3.3, "highest_filled_level_eV": -11.13, "orbital_gap_eV": 8.29, "zero_point_energy_kJ_per_mol": 40.0, "entropy_at_298_K_J_per_mol_K": 344, "strongest_harmonic_infrared_bands_[cm⁻¹,km/mol]": [[230, 56], [352, 180], [676, 20], [913, 345], [2333, 65]], "atoms_Å": "Al 0.000 0.000 0.000; F -0.009 -0.952 -1.340; F -1.286 0.985 0.278; F 0.950 -0.433 1.269; C 1.333 1.544 -0.798; O 2.012 2.327 -1.205"}}, {"species": "AlF3", "name": "aluminium trifluoride", "formula": "AlF3", "spin": "singlet", "starts_relaxed": {"by the learned potential": 16, "by DFT, until clearly higher": 3}, "in_PBE0-D3(BJ)": {"bonds_to_the_centre": [{"ligand": "F", "count": 3, "distances_Å": {"Al–F": 1.629}, "bond_order": 0.67, "relaxed_force_constant_N_per_m": 509, "ligand's_intrinsic_charge_e": -0.6}], "angles_degrees": {"F–Al–F": [120]}, "centre's_charge_e": {"intrinsic": 1.81, "Bader": 2.57}, "dipole_moment_D": 0.0, "highest_filled_level_eV": -11.77, "orbital_gap_eV": 10.07, "zero_point_energy_kJ_per_mol": 20.3, "entropy_at_298_K_J_per_mol_K": 278, "strongest_harmonic_infrared_bands_[cm⁻¹,km/mol]": [[246, 67], [298, 140], [957, 382]], "atoms_Å": "Al 0.000 0.000 0.000; F 0.322 0.973 -1.266; F 1.155 -0.307 1.106; F -1.477 -0.667 0.160"}}, {"species": "CO", "name": "carbon monoxide", "formula": "CO", "smiles": "[C-]#[O+]", "spin": "singlet"}], "run_times": ["search over shapes, conformers and spins, with the learned potential OrbMol-v2, 3 runs (2 to 6 atoms): 11 to 28 s each on 4 vCPUs (AMD EPYC, Intel Xeon).", "PBE0-D3(BJ) relaxations and vibrations, in the DFT code, 3 runs (2 to 6 atoms): 6 to 123 s each on 4 vCPUs (AMD EPYC).", "single points in four functionals, with PBE0's charges and bond orders, in the DFT code, 3 runs (2 to 6 atoms): 9 to 38 s each on 4 vCPUs (AMD EPYC).", "CCSD(T) in a triple-zeta basis, and MP2 in a quadruple-zeta one, in the DFT code (6 atoms): 24 s on 8 vCPUs (AMD EPYC).", "CCSD(T) in a triple-zeta basis, and MP2 in a quadruple-zeta one, in the DFT code, 2 runs (2 to 4 atoms): 3 to 7 s each on 4 vCPUs (AMD EPYC).", "PBE0-D3(BJ) single points of the two unrelaxed fragments, in the DFT code (4 atoms): 6 s on 4 vCPUs (AMD EPYC)."]}